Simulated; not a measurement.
{"formula": "Hf6Co5Rh", "space_group": "C2/m", "property": "magnetic ground state among collinear orders", "method": {"name": "r²SCAN", "program": "dft", "known_error": "On metals of V to Ni other than oxides and halides in our tests, it told rightly whether a magnet has a net moment or is an antiferromagnet in 82 of 96, made strong magnets' net moments 14% too large on average, and gave moments to 13 of 22 that have no magnetic order. Its competing phases and elements may have used any of our builds. Put on one zero, their energies agreed within 0.13 meV per atom in nine of ten, but about one magnetic run in fifty ended in another state."}, "notes": ["The moments are spins alone, and a site's is that within a sphere whose radius is about 0.4 of its atom's shortest bond.", "A label such as Hf1 counts that element's sites, in the structure's order.", "The values with spin–orbit coupling rest on a further run, with no atom moved and the spins started along c. All the others leave it out.", "r²SCAN puts the magnetic metals Cr, Fe and Co too low in energy beside many of their compounds, so one that has been made can seem unstable, most of all where that element is among its competing phases.", "Plain r²SCAN's moments in the antiferromagnetic metals that we tested were about right where the measured ones are large, but 1 to 2 μB too high where those are about 2 μB or less. Plain r²SCAN also gives moments, small or large, to many metals that have no magnetic order."], "caution": "Some of these results are doubtful; see the notes after them.", "structure": {"cell": {"a": 14.728, "b": 4.22, "c": 6.332, "beta": 102.42}, "sites": [["Hf", "4i", 0.1769, 0, 0.3371], ["Hf", "4i", 0.1764, 0, 0.8397], ["Hf", "4i", 0.4999, 0, 0.7544], ["Co", "2a", 0, 0, 0], ["Co", "4i", 0.357, 0, 0.4278], ["Co", "4i", 0.3579, 0, 0.9294], ["Rh", "2c", 0, 0, 0.5]], "relaxed_in": "r²SCAN", "starting_structure": "a calculated one from the Alexandria database"}, "values": {"magnetic_order": "antiferromagnetic", "kind_of_order_is_decided_in_this_method": true, "net_moment_μB_per_formula_unit": 0.0, "site_moments_μB": {"Hf1": [0.05, -0.05], "Hf2": [0.04, -0.04], "Co1": [1.13, -1.13], "Co2": [0.81, -0.81], "Co3": [0.78, -0.78], "Rh": [0.11, -0.11]}, "with_spin_orbit": {"sizes_of_spin_moments_μB": {"Co": {"from": 0.78, "to": 1.13}}}, "without_it_on_the_same_k_points": {"sizes_of_spin_moments_μB": {"Co": {"from": 0.78, "to": 1.13}}}, "list_of_orders": [{"order": "the ground state's order (spins opposed in half of the Co1–Co3 pairs at 2.93 Å, half of the Co2–Co3 pairs at 4.06 Å and all of the Co1–Co2 pairs at 5.37 Å)", "energy_meV_per_magnetic_atom": -25}, {"order": "spins opposed in half of the Co1–Co3 pairs at 2.93 Å, half of the Co2–Co3 pairs at 4.06 Å and none of the Co1–Co2 pairs at 5.37 Å", "energy_meV_per_magnetic_atom": -21}, {"order": "spins opposed in none of the Co1–Co3 pairs at 2.93 Å, all of the Co2–Co3 pairs at 4.06 Å and all of the Co1–Co2 pairs at 5.37 Å", "energy_meV_per_magnetic_atom": -19.9}, {"order": "spins opposed in all of the Co1–Co3 pairs at 2.93 Å, all of the Co2–Co3 pairs at 4.06 Å and none of the Co1–Co2 pairs at 5.37 Å", "energy_meV_per_magnetic_atom": -16.4}, {"order": "parallel spins (0.3 to 1.0 μB on Co)", "energy_meV_per_magnetic_atom": 0}]}, "ground_state": {"method": "r²SCAN", "program": "dft", "energy_above_hull_meV_per_atom": 91}, "notes_on_the_results": {"notes": ["By their coarse meshes of k-points, the list's energies can be several meV off.", "Spins are opposed in half of the Co1–Co3 pairs at 2.94 Å and in none of the Co2–Co3 pairs at 3.17 Å. The spins form alternating (110) layers, 1.1 to 1.4 Å apart.", "This is the lowest state found from 14 collinear starts. The list's distances and energies, per Co, are from rougher runs with fewer k-points, on the structure relaxed from parallel spins. With the two compared states relaxed and with the full k-points, this state lies 27 meV per Co below parallel spins. The list leaves out further states, from −18.3 up."]}}